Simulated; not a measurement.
{"formula": "Ba3V4O13", "space_group": "C2/c", "property": "the electronic and static permittivities, Born charges and optical vibrations at Γ", "method": {"name": "the dielectric response, starting from the crystal as relaxed in revPBE+D3", "program": "our DFT code", "run_in": "revPBE+D3", "as_run": ["Our DFT code calculated the response to a field and the vibrations at Γ by perturbation theory in revPBE+D3, for the relaxed crystal."], "by_quantity": ["birefringence: revPBE+D3, of the electrons alone, at long wavelengths; in size", "refractive index: revPBE+D3, of the electrons alone, at long wavelengths"], "in_general": "Perturbation theory gives the electronic permittivity and, except in most magnets, the Born charges. Where it can't take the ground state's functional, another stands in. Harmonic vibrations give the ions' part. Against measurements, r²SCAN's electronic permittivity was typically 5% off (HSE06's 2%), at worst 31% high or 66% low, and the top frequency 3%. Across 120 crystals, r²SCAN's static permittivity was typically 4% off below 20, and 21% above. Our DFT code gives the electrons' response and force constants. A repeat uses VASP. Our own scripts take slopes where runs give only forces or Berry phases, impose symmetry and sum rules, find the modes, and apply Gonze and Lee's formulas."}, "notes": ["Our DFT code calculated the response to a field and the vibrations at Γ by perturbation theory in revPBE+D3, for the relaxed crystal."], "values": {"electronic_permittivity": 3.47, "static_permittivity": 10.6, "refractive_index": 1.863, "birefringence": 0.056, "lowest_optical_vibration_at_Γ_in_cm⁻¹": 43, "highest_vibration_at_Γ_without_the_longitudinal_shift_in_cm⁻¹": 936, "highest_vibration_at_Γ_with_the_longitudinal_shift_in_cm⁻¹": 953}, "structure": {"cell": {"a": 15.947, "b": 8.907, "c": 10.281, "beta": 111}, "sites": [["Ba", "4e", 0, 0.0947, 0.25], ["Ba", "8f", 0.2029, 0.1731, 0.69], ["V", "8f", 0.0895, 0.1955, -0.0024], ["V", "8f", 0.11, 0.474, 0.3647], ["O", "4e", 0, 0.4159, 0.25], ["O", "8f", 0.021, 0.1584, 0.5467], ["O", "8f", 0.1069, 0.3975, -0.0066], ["O", "8f", 0.1305, 0.1003, 0.8901], ["O", "8f", 0.1431, 0.1397, 0.1651], ["O", "8f", 0.1629, 0.3169, 0.4371], ["O", "8f", 0.1665, 0.4523, 0.7725]], "relaxed_in": "revPBE+D3", "starting_structure": "a measured one from the Crystallography Open Database"}, "notes_on_the_results": {"notes": ["Electronic permittivity ε∞, with the ions held: 3.56 along b, and from 3.35 to 3.49 in the plane of a and c, with a mean of 3.47. Well below the gap and above the vibrations, the mean gives a refractive index of 1.863, and the birefringence is 0.056.", "Born charges in e, as means over directions, with their range over an element's sites: Ba +2.74 to +3.10, V +3.21 to +3.60, O −2.07 to −1.50.", "Static permittivity, with the ions free and the cell held: 11.2 along b, and from 9.71 to 10.9 in the plane of a and c, with a mean of 10.6. Of the 7.13 that the ions add to the mean, 0.96 comes from the vibration at 108 cm⁻¹ (kinetic energy 54% O, 25% Ba and 21% V), 0.85 from that at 131 cm⁻¹ (44% Ba, 34% O and 22% V) and 0.82 from that at 51 cm⁻¹ (50% O, 29% Ba and 21% V). The polar vibrations' mean frequency, weighted by what each adds and taken over inverse squares, is 92 cm⁻¹.", "Optical vibrations at Γ, without the longitudinal shift, run from 43 to 936 cm⁻¹, and number 117. The lowest one's kinetic energy is 63% O, 22% V and 15% Ba, and the highest one's 82% O and 18% V. With the field that a long polar wave brings, the highest frequency in any direction is 953 cm⁻¹, and that vibration's kinetic energy is 73% O and 27% V."]}, "run_times": {"this_calculation": ["Our DFT code, revPBE+D3 DFPT Γ-point phonons, permittivity and Born charges with their ground state (40 atoms, 18 k-points, further k-points of its own for the field's response): 1.9 min on 16 vCPUs (AMD EPYC)."]}}